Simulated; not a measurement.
{"series": "Core levels of the products of the adsorption of GaMe3 on bare silicides and aluminides", "what_changes": "the compound", "about": "These values are gathered from the members' own records, and the series may have further members that aren't given here. A pair of members is compared in the methods that have both. The methods disagree on it if two put it in opposite orders, each by more than any stated margin, and it's otherwise too close to tell if one is within that margin. Signs are counted likewise. A percentage is null where the mean size is within the margin. Agreement between methods doesn't show that they're right.", "quantities": [{"quantity": "Ga 2p3/2 binding energy from the Fermi level, in eV", "methods_and_checks": ["Plane-wave PAW DFT in VASP 6.6.1, as the difference of total energies with and without a core hole, corrected on a surface for the hole's periodic images. Each functional takes the same structure, which r²SCAN+rVV10 in our DFT code relaxed, mostly from a learned potential's proposal. Each element's binding energies are tied to one measured line, so the functionals' agreement on their size shows little, and it's their changes between members that test them. The runs have a frozen core, and on our test molecules r²SCAN's 2p shifts of Al, Si, P and S were on average 6 to 7% larger than all-electron PySCF's, by up to 0.6 eV, and some metals' were off by as large a share or more. A small shift whose initial- and final-state parts nearly cancel can be off by a larger one. A member with unlike atoms of an element gives the sort that its note names. Unless the quantity names an element, that atom can be of another element from one member to the next, as the one that binds comes first. Outside metals each face has its own zero, its vacuum level, so a change of binding energy between faces includes that of their potentials, and spectra wouldn't show it as it stands. Members can differ in their site and coverage, and their own records have the known errors."], "members": [{"member": "bare C54-TiSi₂(001)", "note": "2p3/2 of Ga in C2H6Ga, bonded to 2 C, and to 2 Si and 2 Ti of the surface; its sort is unchecked against measurements", "r²SCAN": 1116.7, "RPBE": 1116.65, "PBEsol": 1116.64}, {"member": "bare NiSi(010), in the setting Pnma, whose b is the shortest axis", "note": "2p3/2 of Ga in CH3Ga, bonded to C, and to 2 Ni and 2 Si of the surface; its sort is unchecked against measurements", "r²SCAN": 1116.17, "RPBE": 1116.18, "PBEsol": 1116.18}, {"member": "bare NiAl(110)", "note": "2p3/2 of Ga in C2H6Ga, bonded to 2 C, and to 2 Ni of the surface; its sort is unchecked against measurements", "r²SCAN": 1116.15, "RPBE": 1116.15, "PBEsol": 1116.14}, {"member": "bare RuAl(110)", "note": "2p3/2 of Ga in CH3Ga, bonded to C, and to 2 Ru of the surface; its sort is unchecked against measurements", "r²SCAN": 1116.14, "RPBE": 1116.16, "PBEsol": 1116.15}], "agreement": {"margin": 0.1, "all methods": {"on_each_member's_sign": {"agree": 4, "disagree": 0}, "on_each_pair's_order": {"agree": 3, "disagree": 0, "too_close_to_tell": 3}}, "RPBE against r²SCAN": {"on_each_member's_sign": {"agree": 4, "disagree": 0}, "on_each_pair's_order": {"agree": 3, "disagree": 0, "too_close_to_tell": 3}, "mean_difference": -0.005, "mean_absolute_difference_as_percent_of_the_mean_size": 0.0, "mean_absolute_difference_in_changes_between_members_as_percent_of_their_mean_size": 12.9}, "PBEsol against r²SCAN": {"on_each_member's_sign": {"agree": 4, "disagree": 0}, "on_each_pair's_order": {"agree": 3, "disagree": 0, "too_close_to_tell": 3}, "mean_difference": -0.0125, "mean_absolute_difference_as_percent_of_the_mean_size": 0.0, "mean_absolute_difference_in_changes_between_members_as_percent_of_their_mean_size": 13.5}}}, {"quantity": "shift from free GaMe3's Ga bonded to 3 C, in eV", "methods_and_checks": ["Plane-wave PAW DFT in VASP 6.6.1, as the difference of total energies with and without a core hole, corrected on a surface for the hole's periodic images. Each functional takes the same structure, which r²SCAN+rVV10 in our DFT code relaxed, mostly from a learned potential's proposal. Each element's binding energies are tied to one measured line, so the functionals' agreement on their size shows little, and it's their changes between members that test them. The runs have a frozen core, and on our test molecules r²SCAN's 2p shifts of Al, Si, P and S were on average 6 to 7% larger than all-electron PySCF's, by up to 0.6 eV, and some metals' were off by as large a share or more. A small shift whose initial- and final-state parts nearly cancel can be off by a larger one. A member with unlike atoms of an element gives the sort that its note names. Unless the quantity names an element, that atom can be of another element from one member to the next, as the one that binds comes first. Outside metals each face has its own zero, its vacuum level, so a change of binding energy between faces includes that of their potentials, and spectra wouldn't show it as it stands. Members can differ in their site and coverage, and their own records have the known errors."], "members": [{"member": "bare C54-TiSi₂(001)", "note": "2p3/2 of Ga in C2H6Ga, bonded to 2 C, and to 2 Si and 2 Ti of the surface; counted from free GaMe3's Ga bonded to 3 C; its sort is unchecked against measurements", "r²SCAN": -2.7, "RPBE": -2.7, "PBEsol": -2.59}, {"member": "bare NiSi(010), in the setting Pnma, whose b is the shortest axis", "note": "2p3/2 of Ga in CH3Ga, bonded to C, and to 2 Ni and 2 Si of the surface; counted from free GaMe3's Ga bonded to 3 C; its sort is unchecked against measurements", "r²SCAN": -2.27, "RPBE": -2.29, "PBEsol": -2.17}, {"member": "bare NiAl(110)", "note": "2p3/2 of Ga in C2H6Ga, bonded to 2 C, and to 2 Ni of the surface; counted from free GaMe3's Ga bonded to 3 C; its sort is unchecked against measurements", "r²SCAN": -2.19, "RPBE": -2.24, "PBEsol": -2.12}, {"member": "bare RuAl(110)", "note": "2p3/2 of Ga in CH3Ga, bonded to C, and to 2 Ru of the surface; counted from free GaMe3's Ga bonded to 3 C; its sort is unchecked against measurements", "r²SCAN": -2.27, "RPBE": -2.27, "PBEsol": -2.13}], "agreement": {"margin": 0.1, "all methods": {"on_each_member's_sign": {"agree": 4, "disagree": 0}, "on_each_pair's_order": {"agree": 3, "disagree": 0, "too_close_to_tell": 3}}, "RPBE against r²SCAN": {"on_each_member's_sign": {"agree": 4, "disagree": 0}, "on_each_pair's_order": {"agree": 3, "disagree": 0, "too_close_to_tell": 3}, "mean_difference": -0.0175, "mean_absolute_difference_as_percent_of_the_mean_size": 0.7, "mean_absolute_difference_in_changes_between_members_as_percent_of_their_mean_size": 11.1}, "PBEsol against r²SCAN": {"on_each_member's_sign": {"agree": 4, "disagree": 0}, "on_each_pair's_order": {"agree": 3, "disagree": 0, "too_close_to_tell": 3}, "mean_difference": 0.105, "mean_absolute_difference_as_percent_of_the_mean_size": 4.5, "mean_absolute_difference_in_changes_between_members_as_percent_of_their_mean_size": 14.4}}}, {"quantity": "C 1s binding energy from the Fermi level, in eV", "methods_and_checks": ["Plane-wave PAW DFT in VASP 6.6.1, as the difference of total energies with and without a core hole, corrected on a surface for the hole's periodic images. Each functional takes the same structure, which r²SCAN+rVV10 in our DFT code relaxed, mostly from a learned potential's proposal. Each element's binding energies are tied to one measured line, so the functionals' agreement on their size shows little, and it's their changes between members that test them. The runs have a frozen core, and on our test molecules r²SCAN's 2p shifts of Al, Si, P and S were on average 6 to 7% larger than all-electron PySCF's, by up to 0.6 eV, and some metals' were off by as large a share or more. A small shift whose initial- and final-state parts nearly cancel can be off by a larger one. A member with unlike atoms of an element gives the sort that its note names. Unless the quantity names an element, that atom can be of another element from one member to the next, as the one that binds comes first. Outside metals each face has its own zero, its vacuum level, so a change of binding energy between faces includes that of their potentials, and spectra wouldn't show it as it stands. Members can differ in their site and coverage, and their own records have the known errors."], "members": [{"member": "bare C54-TiSi₂(001)", "note": "1s of C in CH3, bonded to 3 H, and to Si and Ti of the surface; its sort is unchecked against measurements", "r²SCAN": 284.42, "RPBE": 284.4, "PBEsol": 284.44}, {"member": "bare NiSi(010), in the setting Pnma, whose b is the shortest axis", "note": "1s of C in CH3, bonded to 3 H, and to Si of the surface; the mean of 1 at 283.49 and 1 at 283.71 in r²SCAN; its sort is unchecked against measurements", "r²SCAN": 283.6, "RPBE": 283.64, "PBEsol": 283.66}, {"member": "bare NiAl(110)", "note": "1s of C in CH3, bonded to 3 H, and to Al and 2 Ni of the surface; its sort is unchecked against measurements", "r²SCAN": 284.05, "RPBE": 284.11, "PBEsol": 284.18}, {"member": "bare RuAl(110)", "note": "1s of C in CH3, bonded to 3 H, and to Al and 2 Ru of the surface; its sort is unchecked against measurements", "r²SCAN": 284.18, "RPBE": 284.22, "PBEsol": 284.27}], "agreement": {"margin": 0.1, "all methods": {"on_each_member's_sign": {"agree": 4, "disagree": 0}, "on_each_pair's_order": {"agree": 5, "disagree": 0, "too_close_to_tell": 1}}, "RPBE against r²SCAN": {"on_each_member's_sign": {"agree": 4, "disagree": 0}, "on_each_pair's_order": {"agree": 6, "disagree": 0}, "mean_difference": 0.03, "mean_absolute_difference_as_percent_of_the_mean_size": 0.0, "mean_absolute_difference_in_changes_between_members_as_percent_of_their_mean_size": 9.3}, "PBEsol against r²SCAN": {"on_each_member's_sign": {"agree": 4, "disagree": 0}, "on_each_pair's_order": {"agree": 5, "disagree": 0, "too_close_to_tell": 1}, "mean_difference": 0.075, "mean_absolute_difference_as_percent_of_the_mean_size": 0.0, "mean_absolute_difference_in_changes_between_members_as_percent_of_their_mean_size": 13.9}}}, {"quantity": "shift from free GaMe3's C bonded to 3 H and Ga, in eV", "methods_and_checks": ["Plane-wave PAW DFT in VASP 6.6.1, as the difference of total energies with and without a core hole, corrected on a surface for the hole's periodic images. Each functional takes the same structure, which r²SCAN+rVV10 in our DFT code relaxed, mostly from a learned potential's proposal. Each element's binding energies are tied to one measured line, so the functionals' agreement on their size shows little, and it's their changes between members that test them. The runs have a frozen core, and on our test molecules r²SCAN's 2p shifts of Al, Si, P and S were on average 6 to 7% larger than all-electron PySCF's, by up to 0.6 eV, and some metals' were off by as large a share or more. A small shift whose initial- and final-state parts nearly cancel can be off by a larger one. A member with unlike atoms of an element gives the sort that its note names. Unless the quantity names an element, that atom can be of another element from one member to the next, as the one that binds comes first. Outside metals each face has its own zero, its vacuum level, so a change of binding energy between faces includes that of their potentials, and spectra wouldn't show it as it stands. Members can differ in their site and coverage, and their own records have the known errors."], "members": [{"member": "bare C54-TiSi₂(001)", "note": "1s of C in CH3, bonded to 3 H, and to Si and Ti of the surface; counted from free GaMe3's C bonded to 3 H and Ga; its sort is unchecked against measurements", "r²SCAN": -1.4, "RPBE": -1.49, "PBEsol": -1.39}, {"member": "bare NiSi(010), in the setting Pnma, whose b is the shortest axis", "note": "1s of C in CH3, bonded to 3 H, and to Si of the surface; the mean of 1 at -1.37 and 1 at -1.15 in r²SCAN; counted from free GaMe3's C bonded to 3 H and Ga; its sort is unchecked against measurements", "r²SCAN": -1.26, "RPBE": -1.38, "PBEsol": -1.29}, {"member": "bare NiAl(110)", "note": "1s of C in CH3, bonded to 3 H, and to Al and 2 Ni of the surface; counted from free GaMe3's C bonded to 3 H and Ga; its sort is unchecked against measurements", "r²SCAN": -0.7, "RPBE": -0.83, "PBEsol": -0.68}, {"member": "bare RuAl(110)", "note": "1s of C in CH3, bonded to 3 H, and to Al and 2 Ru of the surface; counted from free GaMe3's C bonded to 3 H and Ga; its sort is unchecked against measurements", "r²SCAN": -0.65, "RPBE": -0.76, "PBEsol": -0.61}], "agreement": {"margin": 0.1, "all methods": {"on_each_member's_sign": {"agree": 4, "disagree": 0}, "on_each_pair's_order": {"agree": 4, "disagree": 0, "too_close_to_tell": 2}}, "RPBE against r²SCAN": {"on_each_member's_sign": {"agree": 4, "disagree": 0}, "on_each_pair's_order": {"agree": 5, "disagree": 0, "too_close_to_tell": 1}, "mean_difference": -0.112, "mean_absolute_difference_as_percent_of_the_mean_size": 11.2, "mean_absolute_difference_in_changes_between_members_as_percent_of_their_mean_size": 4.6}, "PBEsol against r²SCAN": {"on_each_member's_sign": {"agree": 4, "disagree": 0}, "on_each_pair's_order": {"agree": 4, "disagree": 0, "too_close_to_tell": 2}, "mean_difference": 0.01, "mean_absolute_difference_as_percent_of_the_mean_size": 2.5, "mean_absolute_difference_in_changes_between_members_as_percent_of_their_mean_size": 7.8}}}, {"quantity": "shift from the substrate's own line, of a surface atom that the species has changed, in eV", "methods_and_checks": ["Plane-wave PAW DFT in VASP 6.6.1, as the difference of total energies with and without a core hole, corrected on a surface for the hole's periodic images. Each functional takes the same structure, which r²SCAN+rVV10 in our DFT code relaxed, mostly from a learned potential's proposal. Each element's binding energies are tied to one measured line, so the functionals' agreement on their size shows little, and it's their changes between members that test them. The runs have a frozen core, and on our test molecules r²SCAN's 2p shifts of Al, Si, P and S were on average 6 to 7% larger than all-electron PySCF's, by up to 0.6 eV, and some metals' were off by as large a share or more. A small shift whose initial- and final-state parts nearly cancel can be off by a larger one. A member with unlike atoms of an element gives the sort that its note names. Unless the quantity names an element, that atom can be of another element from one member to the next, as the one that binds comes first. Outside metals each face has its own zero, its vacuum level, so a change of binding energy between faces includes that of their potentials, and spectra wouldn't show it as it stands. Members can differ in their site and coverage, and their own records have the known errors."], "members": [{"member": "bare C54-TiSi₂(001)", "note": "2p3/2 of surface Ti bonded to 8 Si, and to C of the species; its sort is unchecked against measurements", "r²SCAN": 0.33, "RPBE": 0.3, "PBEsol": 0.3}, {"member": "bare NiSi(010), in the setting Pnma, whose b is the shortest axis", "note": "2p3/2 of surface Ni bonded to 4 Si, and to Ga of the species; its sort is unchecked against measurements", "r²SCAN": -0.57, "RPBE": -0.54, "PBEsol": -0.54}, {"member": "bare NiAl(110)", "note": "2p3/2 of surface Ni bonded to 6 Al and 4 Ni, and to C of the species; its sort is unchecked against measurements", "r²SCAN": -0.28, "RPBE": -0.28, "PBEsol": -0.27}, {"member": "bare RuAl(110)", "note": "3d5/2 of surface Ru bonded to 6 Al and 4 Ru, and to C and Ga of the species; its sort is unchecked against measurements", "r²SCAN": 0.34, "RPBE": 0.3, "PBEsol": 0.3}], "agreement": {"margin": 0.1, "all methods": {"on_each_member's_sign": {"agree": 4, "disagree": 0}, "on_each_pair's_order": {"agree": 5, "disagree": 0, "too_close_to_tell": 1}}, "RPBE against r²SCAN": {"on_each_member's_sign": {"agree": 4, "disagree": 0}, "on_each_pair's_order": {"agree": 5, "disagree": 0, "too_close_to_tell": 1}, "mean_difference": -0.01, "mean_absolute_difference_as_percent_of_the_mean_size": 6.6, "mean_absolute_difference_in_changes_between_members_as_percent_of_their_mean_size": 7.2}, "PBEsol against r²SCAN": {"on_each_member's_sign": {"agree": 4, "disagree": 0}, "on_each_pair's_order": {"agree": 5, "disagree": 0, "too_close_to_tell": 1}, "mean_difference": -0.0075, "mean_absolute_difference_as_percent_of_the_mean_size": 7.2, "mean_absolute_difference_in_changes_between_members_as_percent_of_their_mean_size": 7.5}}}]}